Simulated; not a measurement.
{"formula": "SrEuNb4O12", "space_group": "Amm2", "property": "magnetic ground state among collinear orders", "method": {"name": "r²SCAN", "program": "dft", "known_error": "On compounds whose moments are Eu's in our tests, it told rightly whether a magnet has a net moment or is an antiferromagnet in 40 of 65, gave a net moment to 25 of the 51 antiferromagnets, and gave moments to all 6 that have no magnetic order. Its competing phases and elements may have used any of our builds. Put on one zero, their energies agreed within 0.13 meV per atom in nine of ten, but about one magnetic run in fifty ended in another state."}, "notes": ["The moments are spins alone, and a site's is that within a sphere whose radius is about 0.4 of its atom's shortest bond.", "The polarisation is averaged over about 0.1 eV.", "r²SCAN can make the volume of a compound of divalent Eu 5% too small.", "r²SCAN can choose the wrong magnetic order in a metal."], "caution": "Some of these results are doubtful; see the notes after them.", "structure": {"cell": {"a": 7.797, "b": 7.848, "c": 8.029}, "sites": [["Sr", "2a", 0, 0, 0.0003], ["Eu", "2b", 0.5, 0, 0.504], ["Nb", "8f", 0.2504, 0.25, 0.7569], ["O", "4c", 0.2163, 0, 0.7479], ["O", "4c", 0.2884, 0, 0.2499], ["O", "4d", 0, 0.2161, 0.2352], ["O", "4e", 0.5, 0.2119, 0.7316], ["O", "8f", 0.2529, 0.249, 0.492]], "relaxed_in": "r²SCAN", "starting_structure": "a calculated one from the Materials Project"}, "values": {"magnetic_order": "ferromagnetic", "kind_of_order_is_decided_in_this_method": false, "net_moment_μB_per_formula_unit": 6.85, "magnetisation_T": 0.32, "site_moments_μB": {"Eu": 6.55}, "list_of_orders": [{"order": "parallel spins", "energy_meV_per_magnetic_atom": 0}, {"order": "spins opposed in none of the Eu–Eu pairs at 5.61 Å and all at 7.80 Å", "energy_meV_per_magnetic_atom": 0.7}, {"order": "spins opposed in all of the Eu–Eu pairs at 5.61 Å and all at 7.80 Å", "energy_meV_per_magnetic_atom": 3.0}, {"order": "spins opposed in all of the Eu–Eu pairs at 5.61 Å and none at 7.80 Å", "energy_meV_per_magnetic_atom": 3.9}]}, "ground_state": {"method": "r²SCAN", "program": "dft", "energy_above_hull_meV_per_atom": 77}, "notes_on_the_results": {"notes": ["By their coarse meshes of k-points, the list's energies can be several meV off.", "The magnetic order is undecided, since the lowest states are too close to rank with confidence. One of them has opposed spins and no net moment, and the values are for another. The pairs that O bridges at over 140° are Eu–O–Eu at 5.61 Å (176°).", "No state is clearly lower than this one, of those found from ten collinear starts. The list's distances and energies, per Eu, are from rougher runs with fewer k-points, on the structure relaxed from parallel spins. With the full k-points, and relaxed only where that promised a gain, the best other state lies 0.3 meV per Eu lower. That is so slight that parallel spins are shown by convention.", "It isn't a half-metal: the minority spin has a gap of 2.33 eV, but the Fermi level lies 0.20 eV above it. r²SCAN puts europium's filled 4f states too high, which often closes a gap, and then makes its magnetic order and spin polarisation unreliable. In that functional the crystal's electrons nearly fill whole bands, so the real one may well be a semiconductor."]}}